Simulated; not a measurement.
{"formula": "Sr3BiO6", "space_group": "R-3", "property": "orbital make-up of the electronic states", "method": {"name": "r²SCAN, with Löwdin's projections of the states", "program": "our DFT code", "known_error": "In our tests on 61 crystals, our DFT code and VASP agreed within 0.05 eV on a centre and 1 point on a share nine times in ten, but another choice of orbitals often changes a share by 10 to 60% of itself, and typically moves a centre by 0.1 eV, or by 0.3 for an early metal's d and 0.7 for a metal's p."}, "notes": ["Our DFT code projects the states on free atoms' orbitals, made orthogonal by Löwdin's method, and our own script averages over energy, so counts and shares are approximate.", "A shell's centre is the mean energy of the middle 80% of its filled states, over all its element's atoms, and its marks are the means around their 10% and 90% points. Its count includes its share of the bonds, so a formally empty shell has one too.", "What a shell has below the lowest energy that is counted, as in the 2s bands of N, O and F, is left out, so its count can be short.", "Energies are from the Fermi level, and states are counted down to −12 eV, or −17 for Bi 6s. A shell may have gaps between its marks, so its centre is a mean and needn't be a level. Weight in a distant band can pull a mark far out, and the centre too.", "Densities of states are of both spins, and are converged to about 5%, except beside narrow peaks and in dips. Those at the Fermi level are averaged over about 0.1 eV, so beside a steep edge they take in its tail.", "The rest of the states lies in shells that aren't named, such as most elements' outer s, or in no orbital, as between the atoms. Most metals' empty p shells aren't projected on, so their neighbours' counts and shares take in part of that weight.", "The empty d shell of Sr is projected on for the shares, and not for the counts.", "The d shell of Sr is wide enough to take in part of the neighbours' states, so its weight at the Fermi level can be too high.", "These states are calculated without spin–orbit coupling, which would split Bi 6p.", "The remaining notes are on the crystal's structure and ground state.", "r²SCAN can give a metal moments that are too large, or that the real one lacks, and can choose the wrong order."], "caution": "The crystal's structure or ground state is in some doubt; see the notes after the results.", "values": {"filled_shells": {"Bi 6s": {"electrons_per_atom": 0.9, "centre_eV": -7.77, "lower_mark_eV": -9.2, "upper_mark_eV": -7.7}, "Bi 6p": {"electrons_per_atom": 1.1, "centre_eV": -3.18, "lower_mark_eV": -3.4, "upper_mark_eV": -2.8}, "O 2p": {"electrons_per_atom": 5.1, "centre_eV": -1.2, "lower_mark_eV": -3.2, "upper_mark_eV": -0.3}}, "states_at_the_fermi_level_per_eV_per_atom": 0.63, "mean_states_per_eV_per_atom_in_ranges_from_the_fermi_level": {"−1.5 to 0 eV": 1.48, "−0.3 to 0 eV": 0.9, "0 to 0.3 eV": 0.33, "0 to 1.5 eV": 0.067}, "shares_at_the_fermi_level_percent": {"O 2p": 95, "Sr 4d": 3, "the rest": 2}, "states_at_the_fermi_level_per_eV_per_atom_of_its_element": {"Sr 4d": 0.059, "Bi 6s": 0.001, "Bi 6p": 0.005, "O 2p": 0.99}}, "structure": {"cell": {"a": 6.211, "c": 14.778}, "sites": [["Sr", "3a", 0, 0, 0], ["Sr", "6c", 0, 0, 0.2706], ["Bi", "3b", 0, 0, 0.5], ["O", "18f", 0.0408, 0.2891, 0.5846]], "relaxed_in": "r²SCAN", "starting_structure": "a calculated one from the Alexandria database"}, "ground_state": {"method": "r²SCAN", "program": "our DFT code", "energy_above_hull_meV_per_atom": 111, "magnetic_order": "ferromagnetic", "kind_of_order_is_decided_in_this_method": false}, "notes_on_the_results": {"notes": ["Within 1.5 eV of the Fermi level the density of states, per eV and atom and averaged over about 0.1 eV, is highest (2.12) at −0.40 eV. It stays above half of that from −1.38 to −0.23 eV. Within 1.5 eV of the Fermi level it is lowest (0.000) at the upper end of that range.", "The remaining notes are on the crystal's structure and ground state.", "Another structure of this formula, one from Alexandria in space group R-3 too but with its atoms arranged differently, lies 19 meV per atom below the crystal.", "The crystal's carriers and moments are those of holes in its anions' p bands. A functional without exact exchange spreads such holes too far, and so can a hybrid on the same symmetric structure. A real crystal would probably trap them, on single anions or in bonds between two, and not be a magnetic metal."]}, "run_times": {"this_property": ["Our DFT code, r²SCAN single point with density of states, 2 runs (10 atoms, 7×7×7 k-mesh, 13×13×13 k-mesh for the density of states, spin-polarised): 40 to 42 s each on 16 vCPUs (AMD EPYC).", "Of these, the runs added for the analysis of the shells (methods run: r²SCAN) used 11 vCPU-minutes.", "Of these, the runs added for the analysis of the Fermi level (methods run: r²SCAN) used 11 vCPU-minutes.", "A calculation may also rest on runs that weren't added for it."]}}